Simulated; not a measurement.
{"series": "A molecule breaks one of a surface atom's bonds (the etchant: H₂O; the proton's relay: none; the surface: amorphous SiO₂ with 4.1 OH per nm²; the site: 2; the atom's end groups at first: F₂; the kind of bond: one to the solid; the earlier steps' gas: HF)", "what_changes": "the number of earlier steps on that atom", "about": "These values are gathered from the members' own records, and the series may have further members that aren't given here. A pair of members is compared in the methods that have both. The methods disagree on it if two put it in opposite orders, each by more than any stated margin, and it's otherwise too close to tell if one is within that margin. Signs are counted likewise. A percentage is null where the mean size is within the margin. Agreement between methods doesn't show that they're right.", "quantities": [{"quantity": "the barrier from the lowest earlier minimum on the surface to the saddle, in eV", "methods_and_checks": ["Plane-wave PAW DFT on slabs in the DFT code, with no zero-point terms. A learned potential proposed the structures, r²SCAN+rVV10 converged them, and any other method is a single point on those. Where 17 saddles from the same search were set against experiments, mostly for small molecules on silicon and metals, r²SCAN+rVV10's energy from the gas was off by 0.38 eV on average (70% of their mean size), and too low in 16. Against seven measured activation energies of eliminations from silanes, halodisilanes and germanes in the gas, r²SCAN+rVV10 with zero-point terms was off by 0.18 eV on average (8%), and missed our mark on the changes between like reactions (0.28 eV off, or about 100% of their mean size). On those molecules ωB97M-V (7%) and CCSD(T) (5%) met our marks. The highest step of one atom's removal didn't predict the measured activation energies of eight whole etches of Si and SiO₂, and missed our mark. Three of those, all by halogens or their atoms, had a stage for which no path to a stable product was found, and the other five were off by 0.8 eV on average (about 80%). RPBE has no dispersion term, so can put a state that dispersion binds, as it does a large adsorbed molecule, far too high. The methods' agreement is therefore also counted without it. A value “on a cluster” is a hybrid's on the slab, corrected to the named method on a cluster that is cut from it, and so isn't independent of that hybrid's."], "members": [{"member": "0, (*O)₂SiF₂, bond to *O (a back bond)", "note": "Its own record lists a doubt.", "r²SCAN+rVV10": 1.44, "CCSD(T) on a cluster": 1.61, "HSE06-D3(BJ)": 1.39, "rev-vdW-DF2": 1.35, "RPBE": 1.41, "ωB97M-V": 1.52}, {"member": "1, (*O)SiF₃, bond to *O (a back bond)", "note": "Its own record lists a doubt.", "r²SCAN+rVV10": 1.19, "CCSD(T) on a cluster": 1.44, "HSE06-D3(BJ)": 1.23, "rev-vdW-DF2": 1.15, "RPBE": 1.33, "ωB97M-V": 1.32}], "agreement": {"margin": 0.03, "all methods but CCSD(T) on a cluster and RPBE": {"on_each_member's_sign": {"agree": 2, "disagree": 0}, "on_each_pair's_order": {"agree": 1, "disagree": 0}}, "all methods": {"on_each_member's_sign": {"agree": 2, "disagree": 0}, "on_each_pair's_order": {"agree": 1, "disagree": 0}}, "HSE06-D3(BJ) against r²SCAN+rVV10": {"on_each_member's_sign": {"agree": 2, "disagree": 0}, "on_each_pair's_order": {"agree": 1, "disagree": 0}, "mean_difference": -0.005, "mean_absolute_difference_as_percent_of_the_mean_size": 3.4, "mean_absolute_difference_in_changes_between_members_as_percent_of_their_mean_size": 36.0}, "rev-vdW-DF2 against r²SCAN+rVV10": {"on_each_member's_sign": {"agree": 2, "disagree": 0}, "on_each_pair's_order": {"agree": 1, "disagree": 0}, "mean_difference": -0.065, "mean_absolute_difference_as_percent_of_the_mean_size": 4.9, "mean_absolute_difference_in_changes_between_members_as_percent_of_their_mean_size": 20.0}, "ωB97M-V against r²SCAN+rVV10": {"on_each_member's_sign": {"agree": 2, "disagree": 0}, "on_each_pair's_order": {"agree": 1, "disagree": 0}, "mean_difference": 0.105, "mean_absolute_difference_as_percent_of_the_mean_size": 8.0, "mean_absolute_difference_in_changes_between_members_as_percent_of_their_mean_size": 20.0}, "CCSD(T) on a cluster against r²SCAN+rVV10": {"on_each_member's_sign": {"agree": 2, "disagree": 0}, "on_each_pair's_order": {"agree": 1, "disagree": 0}, "mean_difference": 0.21, "mean_absolute_difference_as_percent_of_the_mean_size": 16.0, "mean_absolute_difference_in_changes_between_members_as_percent_of_their_mean_size": 32.0}, "RPBE against r²SCAN+rVV10": {"on_each_member's_sign": {"agree": 2, "disagree": 0}, "on_each_pair's_order": {"agree": 1, "disagree": 0}, "mean_difference": 0.055, "mean_absolute_difference_as_percent_of_the_mean_size": 6.5, "mean_absolute_difference_in_changes_between_members_as_percent_of_their_mean_size": 68.0}}}, {"quantity": "the largest rise on the whole way from the reactants to the products, any desorption included, in eV", "methods_and_checks": ["Plane-wave PAW DFT on slabs in the DFT code, with no zero-point terms. A learned potential proposed the structures, r²SCAN+rVV10 converged them, and any other method is a single point on those. Where 17 saddles from the same search were set against experiments, mostly for small molecules on silicon and metals, r²SCAN+rVV10's energy from the gas was off by 0.38 eV on average (70% of their mean size), and too low in 16. Against seven measured activation energies of eliminations from silanes, halodisilanes and germanes in the gas, r²SCAN+rVV10 with zero-point terms was off by 0.18 eV on average (8%), and missed our mark on the changes between like reactions (0.28 eV off, or about 100% of their mean size). On those molecules ωB97M-V (7%) and CCSD(T) (5%) met our marks. The highest step of one atom's removal didn't predict the measured activation energies of eight whole etches of Si and SiO₂, and missed our mark. Three of those, all by halogens or their atoms, had a stage for which no path to a stable product was found, and the other five were off by 0.8 eV on average (about 80%). RPBE has no dispersion term, so can put a state that dispersion binds, as it does a large adsorbed molecule, far too high. The methods' agreement is therefore also counted without it. A value “on a cluster” is a hybrid's on the slab, corrected to the named method on a cluster that is cut from it, and so isn't independent of that hybrid's."], "members": [{"member": "0, (*O)₂SiF₂, bond to *O (a back bond)", "note": "Its own record lists a doubt.", "r²SCAN+rVV10": 1.44, "CCSD(T) on a cluster": 1.61, "HSE06-D3(BJ)": 1.39, "rev-vdW-DF2": 1.35, "RPBE": 1.41, "ωB97M-V": 1.52}, {"member": "1, (*O)SiF₃, bond to *O (a back bond)", "note": "Its own record lists a doubt.", "r²SCAN+rVV10": 1.19, "CCSD(T) on a cluster": 1.44, "HSE06-D3(BJ)": 1.23, "rev-vdW-DF2": 1.15, "RPBE": 1.33, "ωB97M-V": 1.32}], "agreement": {"margin": 0.03, "all methods but CCSD(T) on a cluster and RPBE": {"on_each_member's_sign": {"agree": 2, "disagree": 0}, "on_each_pair's_order": {"agree": 1, "disagree": 0}}, "all methods": {"on_each_member's_sign": {"agree": 2, "disagree": 0}, "on_each_pair's_order": {"agree": 1, "disagree": 0}}, "HSE06-D3(BJ) against r²SCAN+rVV10": {"on_each_member's_sign": {"agree": 2, "disagree": 0}, "on_each_pair's_order": {"agree": 1, "disagree": 0}, "mean_difference": -0.005, "mean_absolute_difference_as_percent_of_the_mean_size": 3.4, "mean_absolute_difference_in_changes_between_members_as_percent_of_their_mean_size": 36.0}, "rev-vdW-DF2 against r²SCAN+rVV10": {"on_each_member's_sign": {"agree": 2, "disagree": 0}, "on_each_pair's_order": {"agree": 1, "disagree": 0}, "mean_difference": -0.065, "mean_absolute_difference_as_percent_of_the_mean_size": 4.9, "mean_absolute_difference_in_changes_between_members_as_percent_of_their_mean_size": 20.0}, "ωB97M-V against r²SCAN+rVV10": {"on_each_member's_sign": {"agree": 2, "disagree": 0}, "on_each_pair's_order": {"agree": 1, "disagree": 0}, "mean_difference": 0.105, "mean_absolute_difference_as_percent_of_the_mean_size": 8.0, "mean_absolute_difference_in_changes_between_members_as_percent_of_their_mean_size": 20.0}, "CCSD(T) on a cluster against r²SCAN+rVV10": {"on_each_member's_sign": {"agree": 2, "disagree": 0}, "on_each_pair's_order": {"agree": 1, "disagree": 0}, "mean_difference": 0.21, "mean_absolute_difference_as_percent_of_the_mean_size": 16.0, "mean_absolute_difference_in_changes_between_members_as_percent_of_their_mean_size": 32.0}, "RPBE against r²SCAN+rVV10": {"on_each_member's_sign": {"agree": 2, "disagree": 0}, "on_each_pair's_order": {"agree": 1, "disagree": 0}, "mean_difference": 0.055, "mean_absolute_difference_as_percent_of_the_mean_size": 6.5, "mean_absolute_difference_in_changes_between_members_as_percent_of_their_mean_size": 68.0}}}, {"quantity": "the saddle's energy from the gas, in eV", "methods_and_checks": ["Plane-wave PAW DFT on slabs in the DFT code, with no zero-point terms. A learned potential proposed the structures, r²SCAN+rVV10 converged them, and any other method is a single point on those. Where 17 saddles from the same search were set against experiments, mostly for small molecules on silicon and metals, r²SCAN+rVV10's energy from the gas was off by 0.38 eV on average (70% of their mean size), and too low in 16. Against seven measured activation energies of eliminations from silanes, halodisilanes and germanes in the gas, r²SCAN+rVV10 with zero-point terms was off by 0.18 eV on average (8%), and missed our mark on the changes between like reactions (0.28 eV off, or about 100% of their mean size). On those molecules ωB97M-V (7%) and CCSD(T) (5%) met our marks. The highest step of one atom's removal didn't predict the measured activation energies of eight whole etches of Si and SiO₂, and missed our mark. Three of those, all by halogens or their atoms, had a stage for which no path to a stable product was found, and the other five were off by 0.8 eV on average (about 80%). RPBE has no dispersion term, so can put a state that dispersion binds, as it does a large adsorbed molecule, far too high. The methods' agreement is therefore also counted without it. A value “on a cluster” is a hybrid's on the slab, corrected to the named method on a cluster that is cut from it, and so isn't independent of that hybrid's."], "members": [{"member": "0, (*O)₂SiF₂, bond to *O (a back bond)", "note": "Its own record lists a doubt.", "r²SCAN+rVV10": 0.61, "CCSD(T) on a cluster": 0.86, "HSE06-D3(BJ)": 0.62, "rev-vdW-DF2": 0.58, "RPBE": 0.99, "ωB97M-V": 0.75}, {"member": "1, (*O)SiF₃, bond to *O (a back bond)", "note": "Its own record lists a doubt.", "r²SCAN+rVV10": 0.38, "CCSD(T) on a cluster": 0.7, "HSE06-D3(BJ)": 0.45, "rev-vdW-DF2": 0.39, "RPBE": 0.92, "ωB97M-V": 0.57}], "agreement": {"margin": 0.03, "all methods but CCSD(T) on a cluster and RPBE": {"on_each_member's_sign": {"agree": 2, "disagree": 0}, "on_each_pair's_order": {"agree": 1, "disagree": 0}}, "all methods": {"on_each_member's_sign": {"agree": 2, "disagree": 0}, "on_each_pair's_order": {"agree": 1, "disagree": 0}}, "HSE06-D3(BJ) against r²SCAN+rVV10": {"on_each_member's_sign": {"agree": 2, "disagree": 0}, "on_each_pair's_order": {"agree": 1, "disagree": 0}, "mean_difference": 0.04, "mean_absolute_difference_as_percent_of_the_mean_size": 8.1, "mean_absolute_difference_in_changes_between_members_as_percent_of_their_mean_size": 26.1}, "rev-vdW-DF2 against r²SCAN+rVV10": {"on_each_member's_sign": {"agree": 2, "disagree": 0}, "on_each_pair's_order": {"agree": 1, "disagree": 0}, "mean_difference": -0.01, "mean_absolute_difference_as_percent_of_the_mean_size": 4.0, "mean_absolute_difference_in_changes_between_members_as_percent_of_their_mean_size": 17.4}, "ωB97M-V against r²SCAN+rVV10": {"on_each_member's_sign": {"agree": 2, "disagree": 0}, "on_each_pair's_order": {"agree": 1, "disagree": 0}, "mean_difference": 0.165, "mean_absolute_difference_as_percent_of_the_mean_size": 33.3, "mean_absolute_difference_in_changes_between_members_as_percent_of_their_mean_size": 21.7}, "CCSD(T) on a cluster against r²SCAN+rVV10": {"on_each_member's_sign": {"agree": 2, "disagree": 0}, "on_each_pair's_order": {"agree": 1, "disagree": 0}, "mean_difference": 0.285, "mean_absolute_difference_as_percent_of_the_mean_size": 57.6, "mean_absolute_difference_in_changes_between_members_as_percent_of_their_mean_size": 30.4}, "RPBE against r²SCAN+rVV10": {"on_each_member's_sign": {"agree": 2, "disagree": 0}, "on_each_pair's_order": {"agree": 1, "disagree": 0}, "mean_difference": 0.46, "mean_absolute_difference_as_percent_of_the_mean_size": 92.9, "mean_absolute_difference_in_changes_between_members_as_percent_of_their_mean_size": 69.6}}}, {"quantity": "the adsorption energy, in eV", "methods_and_checks": ["Plane-wave PAW DFT on slabs in the DFT code, with no zero-point terms. A learned potential proposed the structures, r²SCAN+rVV10 converged them, and any other method is a single point on those. Where 17 saddles from the same search were set against experiments, mostly for small molecules on silicon and metals, r²SCAN+rVV10's energy from the gas was off by 0.38 eV on average (70% of their mean size), and too low in 16. Against seven measured activation energies of eliminations from silanes, halodisilanes and germanes in the gas, r²SCAN+rVV10 with zero-point terms was off by 0.18 eV on average (8%), and missed our mark on the changes between like reactions (0.28 eV off, or about 100% of their mean size). On those molecules ωB97M-V (7%) and CCSD(T) (5%) met our marks. The highest step of one atom's removal didn't predict the measured activation energies of eight whole etches of Si and SiO₂, and missed our mark. Three of those, all by halogens or their atoms, had a stage for which no path to a stable product was found, and the other five were off by 0.8 eV on average (about 80%). RPBE has no dispersion term, so can put a state that dispersion binds, as it does a large adsorbed molecule, far too high. The methods' agreement is therefore also counted without it. A value “on a cluster” is a hybrid's on the slab, corrected to the named method on a cluster that is cut from it, and so isn't independent of that hybrid's."], "members": [{"member": "0, (*O)₂SiF₂, bond to *O (a back bond)", "note": "Its own record lists a doubt.", "r²SCAN+rVV10": -0.83, "CCSD(T) on a cluster": -0.76, "HSE06-D3(BJ)": -0.77, "rev-vdW-DF2": -0.76, "RPBE": -0.42, "ωB97M-V": -0.76}, {"member": "1, (*O)SiF₃, bond to *O (a back bond)", "note": "Its own record lists a doubt.", "CCSD(T) on a cluster": -0.74, "HSE06-D3(BJ)": -0.78, "rev-vdW-DF2": -0.75, "RPBE": -0.42, "ωB97M-V": -0.75}]}, {"quantity": "the reaction energy, in eV", "methods_and_checks": ["Plane-wave PAW DFT on slabs in the DFT code, with no zero-point terms. A learned potential proposed the structures, r²SCAN+rVV10 converged them, and any other method is a single point on those. Where 17 saddles from the same search were set against experiments, mostly for small molecules on silicon and metals, r²SCAN+rVV10's energy from the gas was off by 0.38 eV on average (70% of their mean size), and too low in 16. Against seven measured activation energies of eliminations from silanes, halodisilanes and germanes in the gas, r²SCAN+rVV10 with zero-point terms was off by 0.18 eV on average (8%), and missed our mark on the changes between like reactions (0.28 eV off, or about 100% of their mean size). On those molecules ωB97M-V (7%) and CCSD(T) (5%) met our marks. The highest step of one atom's removal didn't predict the measured activation energies of eight whole etches of Si and SiO₂, and missed our mark. Three of those, all by halogens or their atoms, had a stage for which no path to a stable product was found, and the other five were off by 0.8 eV on average (about 80%). RPBE has no dispersion term, so can put a state that dispersion binds, as it does a large adsorbed molecule, far too high. The methods' agreement is therefore also counted without it. A value “on a cluster” is a hybrid's on the slab, corrected to the named method on a cluster that is cut from it, and so isn't independent of that hybrid's."], "members": [{"member": "0, (*O)₂SiF₂, bond to *O (a back bond)", "note": "Its own record lists a doubt. It's to the lowest product found, which is at another bond or site than the path. The path's own is -0.24 eV in r²SCAN+rVV10.", "r²SCAN+rVV10": -0.4, "CCSD(T) on a cluster": -0.31, "HSE06-D3(BJ)": -0.42, "rev-vdW-DF2": -0.44, "RPBE": -0.35, "ωB97M-V": -0.36}, {"member": "1, (*O)SiF₃, bond to *O (a back bond)", "note": "Its own record lists a doubt. It's to the lowest product found. The path's own is +0.33 eV in r²SCAN+rVV10.", "r²SCAN+rVV10": 0.2, "CCSD(T) on a cluster": 0.24, "HSE06-D3(BJ)": 0.21, "rev-vdW-DF2": 0.11, "RPBE": -0.19, "ωB97M-V": 0.22}], "agreement": {"margin": 0.03, "all methods but CCSD(T) on a cluster and RPBE": {"on_each_member's_sign": {"agree": 2, "disagree": 0}, "on_each_pair's_order": {"agree": 1, "disagree": 0}}, "all methods": {"on_each_member's_sign": {"agree": 1, "disagree": 1}, "on_each_pair's_order": {"agree": 1, "disagree": 0}}, "HSE06-D3(BJ) against r²SCAN+rVV10": {"on_each_member's_sign": {"agree": 2, "disagree": 0}, "on_each_pair's_order": {"agree": 1, "disagree": 0}, "mean_difference": -0.005, "mean_absolute_difference_as_percent_of_the_mean_size": 5.0, "mean_absolute_difference_in_changes_between_members_as_percent_of_their_mean_size": 5.0}, "rev-vdW-DF2 against r²SCAN+rVV10": {"on_each_member's_sign": {"agree": 2, "disagree": 0}, "on_each_pair's_order": {"agree": 1, "disagree": 0}, "mean_difference": -0.065, "mean_absolute_difference_as_percent_of_the_mean_size": 21.7, "mean_absolute_difference_in_changes_between_members_as_percent_of_their_mean_size": 8.3}, "ωB97M-V against r²SCAN+rVV10": {"on_each_member's_sign": {"agree": 2, "disagree": 0}, "on_each_pair's_order": {"agree": 1, "disagree": 0}, "mean_difference": 0.03, "mean_absolute_difference_as_percent_of_the_mean_size": 10.0, "mean_absolute_difference_in_changes_between_members_as_percent_of_their_mean_size": 3.3}, "CCSD(T) on a cluster against r²SCAN+rVV10": {"on_each_member's_sign": {"agree": 2, "disagree": 0}, "on_each_pair's_order": {"agree": 1, "disagree": 0}, "mean_difference": 0.065, "mean_absolute_difference_as_percent_of_the_mean_size": 21.7, "mean_absolute_difference_in_changes_between_members_as_percent_of_their_mean_size": 8.3}, "RPBE against r²SCAN+rVV10": {"on_each_member's_sign": {"agree": 1, "disagree": 1}, "on_each_pair's_order": {"agree": 1, "disagree": 0}, "mean_difference": -0.17, "mean_absolute_difference_as_percent_of_the_mean_size": 73.3, "mean_absolute_difference_in_changes_between_members_as_percent_of_their_mean_size": 73.3}}}]}